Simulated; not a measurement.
{"formula": "Ca2RhAg", "space_group": "Fm-3m", "property": "plasma frequency and Fermi velocity", "method": {"name": "r²SCAN", "program": "The DFT code and BoltzTraP2 26.3.1", "known_error": "In our tests on 28 metals, its plasma frequencies missed the measured ones by 13% in the median and were mostly too high, most of all in the magnets Fe and FeSn, at 1.7 and 2.6 times the measured."}, "notes": ["BoltzTraP2 interpolated the bands from 511 irreducible k-points. The sums over the Fermi surface are at 300 K, without spin–orbit coupling. The plasma frequency is Drude's, unscreened. All electrons are taken to have one mean free path λ, which isn't calculated. Correlations that make electrons heavier are left out."], "caution": "The crystal's structure or ground state is in some doubt; see the notes after the results.", "structure": {"cell": {"a": 7.052}, "sites": [["Ca", "8c", 0.25, 0.25, 0.25], ["Rh", "4a", 0, 0, 0], ["Ag", "4b", 0.5, 0.5, 0.5]], "relaxed_in": "r²SCAN", "starting_structure": "a calculated one from the Alexandria database"}, "values": {"plasma_frequency_eV": 3.55, "rms_fermi_velocity_1e5_m_per_s": 6.13, "resistivity_times_mean_free_path_1e-16_ohm_m2": 25.1}, "ground_state": {"method": "r²SCAN", "program": "dft", "energy_above_hull_meV_per_atom": 54, "magnetic_order": "none"}, "notes_on_the_results": {"notes": ["On their own k-mesh, these sums have 0.28 states per eV and atom at the Fermi level.", "The remaining notes are on the crystal's structure and ground state.", "Another structure of this formula, one from Alexandria in space group P4/mmm, lies 30 meV per atom below the crystal."]}, "run_times": {"this_property": ["r²SCAN single point with band energies, 7 runs (4 atoms, 8×8×8 k-mesh): from 8 s (bands at 511 k-points) to 19 s (bands at 320 k-points) on 4 vCPUs, summing to 90 s.", "BoltzTraP2, band interpolation and Boltzmann transport, 4 runs (4 atoms, 3 bands): from 9 s (220 irreducible k-points) to 14 s (511 irreducible k-points) on 4 vCPUs (AMD EPYC), summing to 44 s.", "Together these used 8.9 vCPU-minutes."]}}